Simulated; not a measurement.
{"formula": "C10H15N3O8", "space_group": "P1", "property": "refractive index and optical absorption", "method": {"name": "r²SCAN+rVV10 by independent particles, moved to HSE06's gap, without excitons, local fields, phonons or spin–orbit coupling", "program": "dft", "known_error": "In our tests on three crystals of molecules or rare-gas atoms the refractive index was 6 to 9% too high, partly because their relaxed cells are denser than the measured ones."}, "notes": ["Local fields, which are strong in a molecule or a molecular ion, would lower the index most along its bonds, and can halve the birefringence, though they hardly changed a carbonate's.", "The onsets rest on HSE06's gap, which is too narrow in such crystals, and leave out excitons, which lower a real edge and so take back much of that error, or reverse it. In our two tests, that gap lay 0.3 and 0.4 eV above the measured edge of absorption.", "Coordinates of k are in the reciprocal axes of the conventional cell.", "The remaining notes are on the crystal's structure and ground state.", "In a crystal of molecules, the gap in r²SCAN+rVV10 was typically 35 to 45% narrower than by G₀W₀ in our tests."], "structure": {"cell": {"a": 5.199, "b": 7.636, "c": 8.178, "alpha": 71.05, "beta": 76.94, "gamma": 80.51}, "sites": [["C", "1a", 0, 0, 0], ["C", "1a", 0.0265, 0.0727, 0.1501], ["C", "1a", 0.5199, 0.4144, 0.2788], ["C", "1a", 0.5498, 0.1104, 0.333], ["C", "1a", 0.7328, 0.3396, 0.6309], ["C", "1a", 0.7794, 0.1713, 0.2237], ["C", "1a", 0.7991, 0.5409, 0.5776], ["C", "1a", 0.8457, 0.5731, 0.7451], ["C", "1a", 0.8764, 0.815, 0.0774], ["C", "1a", 0.9456, 0.7633, 0.6931], ["H", "1a", 0.0984, 0.9558, 0.2541], ["H", "1a", 0.1791, 0.1695, 0.0983], ["H", "1a", 0.2019, 0.4385, 0.765], ["H", "1a", 0.2072, 0.2642, 0.4451], ["H", "1a", 0.2663, 0.9039, 0.8079], ["H", "1a", 0.3486, 0.0989, 0.8276], ["H", "1a", 0.4, 0.8972, 0.9794], ["H", "1a", 0.4517, 0.5562, 0.2756], ["H", "1a", 0.4877, 0.9726, 0.3921], ["H", "1a", 0.6251, 0.6331, 0.5359], ["H", "1a", 0.6542, 0.5729, 0.8346], ["H", "1a", 0.8235, 1.0296, 0.6306], ["H", "1a", 0.8896, 0.4544, 0.1219], ["H", "1a", 0.8795, 0.1023, 0.9135], ["H", "1a", 0.9983, 0.5945, 0.3326], ["O", "1a", 0.0201, 0.4324, 0.8319], ["O", "1a", 0.0355, 0.6688, 0.0993], ["O", "1a", 0.0317, 0.5775, 0.4502], ["O", "1a", 0.1802, 0.784, 0.6729], ["O", "1a", 0.516, 0.3019, 0.731], ["O", "1a", 0.6291, 0.8231, 0.1219], ["O", "1a", 0.7541, 0.8993, 0.6714], ["O", "1a", 0.9035, 0.2226, 0.5753], ["N", "1a", 0.2694, 0.9732, 0.8966], ["N", "1a", 0.3931, 0.2637, 0.3644], ["N", "1a", 0.7523, 0.3613, 0.1924]], "relaxed_in": "r²SCAN+rVV10", "starting_structure": "a measured one from the Crystallography Open Database"}, "values": {"refractive_index_at_long_wavelengths": 1.64, "electronic_permittivity": 2.7, "refractive_index_at_589_nm": 1.66, "refractive_index_at_589_nm_by_polarisation": {"at 16° from c": 1.54, "at 23° from b": 1.69, "at 36° from a": 1.75}, "birefringence_at_long_wavelengths": 0.203, "birefringence_at_589_nm": 0.216, "abbe_number": 50, "onset_of_direct_absorption_at_1_per_μm_eV": 5.77, "onset_above_band_gap_eV": 0.01, "onset_of_direct_absorption_at_10_per_μm_eV": 5.85, "direct_absorption_at_589_nm_per_μm": 0, "efficiency_of_an_ideal_solar_cell_0.5_μm_thick_by_direct_absorption_percent": 0.0}, "ground_state": {"method": "r²SCAN+rVV10", "program": "dft", "energy_above_hull_meV_per_atom": 161, "magnetic_order": "none"}, "notes_on_the_results": {"notes": ["Every transition is moved up by 1.09 eV, which makes the least direct gap 5.77 eV, as in HSE06. That is also its band gap, to within 0.02 eV.", "The transition across r²SCAN+rVV10's least direct gap, at the zone-boundary point k = (0.5, 0.5, 0.5), is weak: its Kane energy 2|p|²/m is 0.44 eV, as a mean over polarisations. The first transition at that point whose mean Kane energy is 1 eV or more lies 2.06 eV higher. But absorption is strong just above that gap, so the transition across the least direct gap doesn't describe the edge.", "Some polarisation reaches 1 per μm at 5.77 eV, and at 5.85 eV all of them do, a spread of 0.08 eV. The first polarisation lies at 11° from b and the last at 42° from a, 85° apart.", "Up to 13 eV, the mean ε₂, smoothed by 0.1 eV, has peaks of 1.2 at 6.3 eV, 2.1 at 7.9 eV and 2.1 at 8.5 eV.", "The remaining notes are on the crystal's structure and ground state.", "Its volume ends 6% smaller than in the measured structure from which it began. The calculation leaves out thermal and zero-point expansion."]}, "run_times": {"this_property": ["HSE06 single point with band energies (36 atoms, 24 k-points, bands at 4 k-points): 27 s on 16 vCPUs (AMD EPYC).", "r²SCAN+rVV10 single point with independent-particle optics (36 atoms, 60 k-points, 30-point k-mesh for the optics, 138 bands, k·p interpolation between the k-points): 25 s on 16 vCPUs (AMD EPYC).", "r²SCAN+rVV10 single point with independent-particle optics (36 atoms, 60 k-points, 1 k-point for the optics, 56 empty bands): 30 s on 16 vCPUs (AMD EPYC).", "Together these used 22 vCPU-minutes."]}}